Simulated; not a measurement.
{"formula": "Bi3SnO7", "space_group": "C222_1", "property": "electric field gradients and quadrupole couplings", "method": {"name": "r²SCAN", "program": "dft", "known_error": "In our tests on 74 crystals, none a known magnet or with a U, 83 quadrupole couplings lay typically 10% from the measured ones, but small ones can be far off, and in four salts with nearly degenerate d orbitals Fe's Mössbauer splittings were mostly 1.6 to 3 times too large."}, "notes": ["The gradients are for atoms at rest. Vzz is the tensor's principal value of largest size. A coupling is the size of eQVzz/h, for the isotope's tabulated quadrupole moment Q (Stone, IAEA, INDC(NDS)-0833, 2021, and for Bi arXiv:2503.19488). A site's number counts its element's sites in the structure's order. The gradients are calculated with harder PAW data than usual, which can change the gradients at elements other than Bi by about a tenth.", "Spin–orbit coupling is left out, which can move the gradients at and beside Bi and Sn. In our tests it moved some heavy elements' by next to nothing, and Bi's in Bi₂Se₃ by over half.", "The gradients are those of the magnetic state, whose order, uneven filling of the orbitals or slight distortion can give a site a gradient or an asymmetry that the structure's symmetry forbids. Where it makes a site's atoms differ, the largest is given. An NQR line leaves out the hyperfine field of that order, which would split it.", "The remaining notes are on the crystal's structure and ground state.", "The ground state's band edges weren't searched for again with spin–orbit coupling, so its gap with that may be too wide. The ground state's two gaps alone don't show whether spin–orbit coupling has inverted the bands.", "r²SCAN can choose the wrong magnetic order, or give one to a crystal that really has none."], "caution": "Some of these results are doubtful; see the notes after them.", "values": {"sites": {"Bi1": {"Vzz_1e21_V_per_m2": -8.92, "asymmetry": 0.57, "Vzz_axis": "along a", "isotope": "209Bi", "quadrupole_coupling_size_MHz": 91.0, "highest_NQR_line_MHz": 14.8}, "Bi2": {"Vzz_1e21_V_per_m2": -18.5, "asymmetry": 0.57, "Vzz_axis": "at 55° to its shortest bond (to O)", "isotope": "209Bi", "quadrupole_coupling_size_MHz": 189, "highest_NQR_line_MHz": 30.6}, "Sn": {"Vzz_1e21_V_per_m2": 3.65, "asymmetry": 0.83}, "O1": {"Vzz_1e21_V_per_m2": 6.85, "asymmetry": 0.08, "isotope": "17O", "quadrupole_coupling_size_MHz": 4.24, "highest_NQR_line_MHz": 1.27}, "O2": {"Vzz_1e21_V_per_m2": 5.31, "asymmetry": 0.68, "isotope": "17O", "quadrupole_coupling_size_MHz": 3.29, "highest_NQR_line_MHz": 0.918}, "O3": {"Vzz_1e21_V_per_m2": -3.45, "asymmetry": 0.09, "isotope": "17O", "quadrupole_coupling_size_MHz": 2.14, "highest_NQR_line_MHz": 0.64}, "O4": {"Vzz_1e21_V_per_m2": -6.73, "asymmetry": 0.82, "isotope": "17O", "quadrupole_coupling_size_MHz": 4.16, "highest_NQR_line_MHz": 1.13}, "O5": {"Vzz_1e21_V_per_m2": -5.37, "asymmetry": 0.1, "isotope": "17O", "quadrupole_coupling_size_MHz": 3.32, "highest_NQR_line_MHz": 0.994}}}, "structure": {"cell": {"a": 7.804, "b": 10.764, "c": 7.667}, "sites": [["Bi", "4a", 0.0431, 0, 0], ["Bi", "8c", 0.2349, 0.2626, 0.7617], ["Sn", "4a", 0.5036, 0, 0], ["O", "4b", 0, 0.1378, 0.25], ["O", "4b", 0, 0.5693, 0.25], ["O", "4b", 0, 0.8548, 0.25], ["O", "8c", 0.1804, 0.3633, 0.0435], ["O", "8c", 0.2105, 0.3835, 0.4583]], "relaxed_in": "r²SCAN", "starting_structure": "a calculated one from the Alexandria database"}, "ground_state": {"method": "r²SCAN", "program": "dft", "energy_above_hull_meV_per_atom": 67, "magnetic_order": "antiferromagnetic"}, "notes_on_the_results": {"notes": ["By Löwdin's projections, Bi1's p orbital along the axis of Vzz holds 0.53 electrons, and the two across it 0.53 each on average; Bi2's p orbital along the axis of Vzz holds 0.56 electrons, and the two across it 0.53 each on average. These counts move charge from anions to cations, so they compare only between sites with like neighbours, and to about 0.03 electron. In our tests an imbalance of under 0.2 electron followed the gradient poorly.", "Where the asymmetry is near 1, Vzz's sign and axis say little.", "The remaining notes are on the crystal's structure and ground state.", "In r²SCAN, a gap as narrow as this crystal's is often half the real one, or less.", "By the formula's charges, its Bi has a partly filled s shell, so in the real crystal those ions may split into two valences, and have no moments. In our tests the lowest forms of BaBiO₃, SrBiO₃ and BiO₂ had two Bi sites and no moments."]}, "run_times": {"this_property": ["r²SCAN single point with electric field gradients (44 atoms, 150 k-points, spin-polarised, 800 eV cutoff): 15 min on 16 vCPUs (AMD EPYC).", "r²SCAN single point (44 atoms, 150 k-points, spin-polarised): 2.7 min on 16 vCPUs (AMD EPYC).", "Together these used 4.7 vCPU-hours."]}}